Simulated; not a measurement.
{"formula": "W3MoTe2Se6", "space_group": "P-6m2", "property": "infrared spectrum", "method": {"name": "r²SCAN+rVV10, from the harmonic vibrations at Γ and the Born charges, with the response to a field in r²SCAN", "program": "dft", "known_error": "In our tests of r²SCAN on 200 measured infrared and Raman lines of 41 crystals, half of the frequencies were within 1.6% and nine in ten within 7%, soft ones worst, but no intensity was compared with a measurement."}, "notes": ["By symmetry, the optical modes are 5A1′ + 5E″, seen in Raman spectra alone; 6A2″, seen in infrared spectra alone; and 6E′, seen in both Raman and infrared spectra.", "Only a few kinds of bond are examined in naming a mode's motion, so it may also stretch others.", "The lines are at their harmonic, transverse frequencies. Stability away from Γ wasn't calculated. Intensities are areas, averaged over directions and for a mole of the formula as it's written. A relative one has the largest as 100, and is null where symmetry forbids the line. Brackets give the direction of the field that is absorbed. Only the main shares of the kinetic energy are given.", "The values leave out spin–orbit coupling.", "The remaining notes are on the crystal's structure and ground state.", "Without spin–orbit coupling, a narrow gap in r²SCAN+rVV10 of a compound of Sb, Te, Hg or Tl can be too wide as well as too narrow."], "caution": "Some of these results are doubtful; see the notes after them.", "values": {"infrared_active_lines": 12, "strongest_line_cm-1": 242, "its_intensity_km_per_mol": 280, "total_intensity_km_per_mol": 393, "highest_polar_longitudinal_frequency_cm-1": 305, "lines": [{"frequency_cm-1": 15, "symmetry": "E′ (⊥ c)", "relative_intensity": 0, "raman_active": true, "kinetic_energy": "Te 32%, W 30%, Se 26%"}, {"frequency_cm-1": 16, "symmetry": "E″", "relative_intensity": null, "raman_active": true, "kinetic_energy": "W 54%, Se 46%"}, {"frequency_cm-1": 22, "symmetry": "E′ (⊥ c)", "relative_intensity": 0, "raman_active": true, "kinetic_energy": "W 38%, Se 32%, Te 22%"}, {"frequency_cm-1": 26, "symmetry": "A2″ (∥ c)", "relative_intensity": 0, "raman_active": false, "kinetic_energy": "Te 38%, W 26%, Se 22%"}, {"frequency_cm-1": 26, "symmetry": "A1′", "relative_intensity": null, "raman_active": true, "kinetic_energy": "W 54%, Se 46%"}, {"frequency_cm-1": 37, "symmetry": "A2″ (∥ c)", "relative_intensity": 0, "raman_active": false, "kinetic_energy": "W 42%, Se 35%, Te 16%"}, {"frequency_cm-1": 120, "symmetry": "E″", "relative_intensity": null, "raman_active": true, "kinetic_energy": "Te 100%"}, {"frequency_cm-1": 172, "symmetry": "E″", "relative_intensity": null, "raman_active": true, "kinetic_energy": "Se 100%"}, {"frequency_cm-1": 173, "symmetry": "E′ (⊥ c)", "relative_intensity": 0, "raman_active": true, "kinetic_energy": "Se 100%"}, {"frequency_cm-1": 173, "symmetry": "E″", "relative_intensity": null, "raman_active": true, "kinetic_energy": "Se 100%"}, {"frequency_cm-1": 177, "symmetry": "A1′", "relative_intensity": null, "raman_active": true, "kinetic_energy": "Te 100%", "motion": "stretches Mo–Te"}, {"frequency_cm-1": 242, "symmetry": "E′ (⊥ c)", "relative_intensity": 100, "raman_active": true, "kinetic_energy": "Mo 72%, Te 27%", "motion": "stretches Mo–Te"}, {"frequency_cm-1": 243, "symmetry": "E″", "relative_intensity": null, "raman_active": true, "kinetic_energy": "Se 54%, W 46%", "motion": "stretches W–Se"}, {"frequency_cm-1": 243, "symmetry": "E′ (⊥ c)", "relative_intensity": 19, "raman_active": true, "kinetic_energy": "Se 54%, W 46%", "motion": "stretches W–Se"}, {"frequency_cm-1": 243, "symmetry": "E′ (⊥ c)", "relative_intensity": 13, "raman_active": true, "kinetic_energy": "Se 54%, W 46%", "motion": "stretches W–Se"}, {"frequency_cm-1": 250, "symmetry": "A1′", "relative_intensity": null, "raman_active": true, "kinetic_energy": "Se 100%", "motion": "stretches W–Se"}, {"frequency_cm-1": 251, "symmetry": "A2″ (∥ c)", "relative_intensity": 0, "raman_active": false, "kinetic_energy": "Se 100%", "motion": "stretches W–Se"}, {"frequency_cm-1": 253, "symmetry": "A1′", "relative_intensity": null, "raman_active": true, "kinetic_energy": "Se 100%", "motion": "stretches W–Se"}, {"frequency_cm-1": 297, "symmetry": "A2″ (∥ c)", "relative_intensity": 4, "raman_active": false, "kinetic_energy": "Mo 71%, Te 27%", "motion": "stretches Mo–Te"}, {"frequency_cm-1": 303, "symmetry": "A2″ (∥ c)", "relative_intensity": 5, "raman_active": false, "kinetic_energy": "Se 53%, W 45%", "motion": "stretches W–Se"}, {"frequency_cm-1": 304, "symmetry": "A1′", "relative_intensity": null, "raman_active": true, "kinetic_energy": "Se 54%, W 46%", "motion": "stretches W–Se"}, {"frequency_cm-1": 305, "symmetry": "A2″ (∥ c)", "relative_intensity": 0, "raman_active": false, "kinetic_energy": "Se 55%, W 45%", "motion": "stretches W–Se"}]}, "structure": {"cell": {"a": 3.354, "c": 26.874}, "sites": [["W", "1a", 0, 0, 0], ["W", "2h", "1/3", "2/3", 0.2429], ["Mo", "1b", 0, 0, 0.5], ["Te", "2h", "1/3", "2/3", 0.4305], ["Se", "2g", 0, 0, 0.1816], ["Se", "2g", 0, 0, 0.3042], ["Se", "2h", "1/3", "2/3", 0.0613]], "relaxed_in": "r²SCAN+rVV10", "starting_structure": "a calculated one from the Alexandria database"}, "ground_state": {"method": "r²SCAN+rVV10", "program": "dft", "energy_above_hull_meV_per_atom": 26, "magnetic_order": "none"}, "notes_on_the_results": {"notes": ["The Born charges, as means over directions and each element's atoms, are −0.91 for W, −2.43 for Mo, 1.21 for Te and 0.46 for Se. A line's dipole needn't follow from the mean Born charges, since their principal values run from −3.25 to −0.80 for Mo and from 0.39 to 1.62 for Te.", "The lowest vibration at Γ, at 15 cm⁻¹, is too near zero to tell whether the crystal would distort.", "The remaining notes are on the crystal's structure and ground state.", "Learned potentials relaxed some other structures of this formula and put them higher, and DFT didn't calculate them, so one may still be lower."]}, "run_times": {"this_property": ["r²SCAN+rVV10 finite-difference Γ-point phonons with their ground state (12 atoms, 162 k-points): 2.2 min on 16 vCPUs (AMD EPYC).", "r²SCAN DFPT permittivity and Born charges with their ground state (12 atoms, 162 k-points, further k-points of its own for the field's response): 39 s on 16 vCPUs (AMD EPYC).", "Together these used 46 vCPU-minutes."]}}